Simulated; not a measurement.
{"formula": "Rb3Ru2Cl9", "space_group": "P6_3/mmc", "property": "relaxed structure and formation energy", "method": {"name": "r²SCAN+rVV10", "program": "dft"}, "notes": ["A learned potential took the relaxation's first steps, and DFT finished it. No distortion of lower symmetry was looked for, except any that an order of spins or orbitals brings, so the crystal may be unstable against one.", "The hull is built from a list of measured and predicted phases of these elements, in the same method. Most of those were relaxed by a learned potential and then loosely by DFT, which in a few left the potential's cell as it was.", "In our tests the cohesive energies of 22 transition metals missed by 0.4 eV per atom on average, and a compound carries its elements' errors in proportion.", "A label such as Rb1 counts that element's sites, in the structure's order.", "The formation energy is relative to bcc Rb, hcp Ru and Cl₂ molecules.", "Our list of phases has no other structure of this formula, so none was compared."], "caution": "Some of these results are doubtful; see the notes after them.", "values": {"formation_energy_eV_per_atom": -1.531, "energy_above_hull_meV_per_atom": 0, "cohesive_energy_eV_per_atom": 3.51, "band_gap_eV": 0.54, "gap_is_direct": false, "least_direct_gap_eV": 0.66, "density_g_per_cm3": 3.63, "volume_Å3_per_atom": 25.39, "magnetic_order": "none", "dimensions_of_bonding": 3, "is_polar": false, "nearest_neighbours_Å": {"Ru–Cl": 2.34, "Rb–Cl": 3.37}, "neighbours": {"Rb1": "12 Cl (6 at 3.40 and 6 at 3.48 Å) [RbCl₁₂ anticuboctahedron]", "Rb2": "12 Cl (3 at 3.37, 6 at 3.50 and 3 at 3.63 Å) [RbCl₁₂ cuboctahedron]", "Ru": "6 Cl (3 at 2.34 and 3 at 2.39 Å) and 1 Ru at 2.63 Å [RuCl₆ octahedron]", "Cl1": "2 Ru at 2.39 Å (67° apart) and 4 Rb (2 at 3.48 and 2 at 3.63 Å)", "Cl2": "1 Ru at 2.34 Å and 4 Rb (1 at 3.37, 1 at 3.40 and 2 at 3.50 Å)"}, "lowest_mixture_of_other_formulas": [{"formula": "Rb2RuCl6", "space_group": "I4/mmm", "share_of_atoms": 0.964, "formation_energy_eV_per_atom": -1.579, "structure_is_by_analogy": true}, {"formula": "Ru", "share_of_atoms": 0.036}], "energy_above_that_mixture_meV_per_atom": -9}, "structure": {"cell": {"a": 6.962, "c": 16.932}, "sites": [["Rb", "2b", 0, 0, 0.25], ["Rb", "4f", "1/3", "2/3", 0.0719], ["Ru", "4f", "1/3", "2/3", 0.6724], ["Cl", "6h", 0.5007, 0.0014, 0.25], ["Cl", "12k", 0.1751, 0.3502, 0.5925]], "relaxed_in": "r²SCAN+rVV10", "before_relaxation": {"source": "a calculated one from the Alexandria database", "space_group": "P6_3/mmc", "cell": {"a": 7.232, "c": 17.686}, "sites": [["Rb", "2b", 0, 0, 0.25], ["Rb", "4f", "1/3", "2/3", 0.0651], ["Ru", "4f", "1/3", "2/3", 0.6748], ["Cl", "6h", 0.5068, 0.0136, 0.25], ["Cl", "12k", 0.1797, 0.3594, 0.5974]]}}, "notes_on_the_results": {"notes": ["With a gap as narrow as this crystal's, r²SCAN+rVV10 can put the wrong valley lowest, as it does in Ge.", "Through its 6 Cl, Ru shares a face with 1 Ru. That count leaves out Rb.", "The relaxed crystal is itself among the listed phases, one built by analogy with a form of Cs₃Ru₂Cl₉.", "No lower state came from starting with parallel or opposed spins.", "The band gap is indirect, from M to Γ. The least direct gap lies at a point near k = (0.29, 0, 0). Here k is in the reciprocal axes of the conventional cell.", "At its size, the gap in r²SCAN+rVV10 is typically 20 to 40% too narrow, by our tests, and can be under half the real one."], "on_the_method": {"known_error": "On compounds with a large volume per atom in our tests, it missed measured formation enthalpies by 0.06 eV per atom and volumes by 1.7% on average. Its competing phases and elements may have used any of our builds. Put on one zero, their energies agreed within 0.13 meV per atom in nine of ten, but about one magnetic run in fifty ended in another state."}}, "run_times": {"relaxation_and_ground_state": ["The learned potential PET-MAD, first guess at the structure, which DFT may not use (28 atoms): 10 s on 4 vCPUs (AMD EPYC).", "r²SCAN+rVV10 single point, 4 runs (28 atoms): from 8 s (81 k-points) to 29 s (32 k-points, spin-polarised, light settings) on 16 vCPUs, summing to 90 s.", "r²SCAN+rVV10 single point (28 atoms, 32 k-points, light settings): 25 s on 4 vCPUs (Intel Xeon).", "r²SCAN+rVV10 relaxation (28 atoms, 32 k-points, 6 steps): 26 s on 16 vCPUs (Intel Xeon).", "r²SCAN+rVV10 single point with band energies, 2 runs (28 atoms, 50 k-points): 21 s (bands at 18 k-points) and 46 s (bands at 37 k-points) on 16 vCPUs (Intel Xeon).", "Together these used 51 vCPU-minutes."]}}